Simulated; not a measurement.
{"material": "amorphous Ta₀.₇Al₀.₃O₂.₂ on Si", "family": "amorphous insulators on silicon, germanium and other cubic channels", "design": {"channel": "Si", "host": "Ta", "guest": "Al", "share": 0.3, "nitrogen": 0}, "what": "one cell of amorphous Ta₀.₇Al₀.₃O₂.₂", "formula": "Al9Ta21O66", "method": "Quenched from the melt with the learned potential PET-MAD, which also gave the vibrations, and relaxed with its cell in r²SCAN (our DFT code). The gap with vibrations is from one snapshot, so its difference from the gap at rest is noisy. A gap is at Γ. It passes over one filled level for every 20 anions, and up to as many empty ones that are spread over fewer than ten atoms. The optical permittivity is from r²SCAN in VASP.", "check_against_measurements": {"summary": "This method failed its check, against internal photoemission from one group on 12 channels and photoemission from seven groups on silicon. Between channels, a change in the insulator's conduction edge over the channel's valence edge was 0.68 eV off (root mean square), where 0.5 was allowed and predicting no change gives 0.70. A change of insulator was 0.69 eV off for electrons, against 0.64, and 0.87 for holes, against 0.92. Without silica, both were about twice as far off as predicting no change. Against internal photoemission, the conduction edges of insulators other than silica lay 0.5 eV too low on silicon, on average, and 0.5 eV too high on germanium. Barriers for holes were 0.7 eV too high on average, and Al₂O₃'s and HfO₂'s on silicon 0.9 to 2.3 eV too high. Nine of the alloy channels weren't compared, SiGe among them. The channel's gap, which the barrier for electrons subtracts, is unchecked, as are the density, the permittivity and the bonds.", "properties": {}}, "caveats": ["By our own rule, a cell is partly crystallised if its cations' strongest Bragg peak is over half a perfect crystal's. Glassy ones have 0.15 to 0.4 of it, and some lie between.", "The hybrid's gaps of these glasses can miss those of real films by about 2 eV either way. Silica's is 9.9 eV against a measured 8.9 (Afanas'ev and Stesmans, 2000)."], "quench_ps": 13.8, "partly_crystallised": false, "density_g_cm3": 5.879, "optical_permittivity_zz": 3.336, "gap_ev": {"r2scan": 3.984, "hse06": 5.103, "dielectric_dependent_pbe0": 6.354, "dielectric_dependent_pbe0_with_vibrations": 6.292}, "cations": {"Al": {"anions_around": 4.333, "median_bond_angstrom": 1.782}, "Ta": {"anions_around": 5.476, "median_bond_angstrom": 1.941}}, "largest_force_left_ev_angstrom": 0.038, "structure_from_learned_potential": {"lattice_angstrom": [[11.274, 0.0, 0.0], [0.0, 11.274, 0.0], [0.0, 0.0, 11.274]], "sites_fractional": [["Al", 0.2761, 0.666, 0.5548], ["O", 0.1742, 0.5385, 0.53], ["O", 0.6155, 0.0141, 0.458], ["O", 0.5133, 0.9429, 0.1853], ["Ta", 0.3208, 0.6222, 0.2915], ["Ta", 0.7241, 0.4141, 0.8714], ["Ta", 0.5333, 0.879, 0.5233], ["Ta", 0.7708, 0.1264, 0.4321], ["O", 0.7364, 0.0897, 0.0429], ["O", 0.2862, 0.1073, 0.7034], ["O", 0.1351, 0.7076, 0.6497], ["Ta", 0.6393, 0.8941, 0.791], ["O", 0.5061, 0.1897, 0.6144], ["O", 0.9681, 0.4601, 0.1839], ["O", 0.6204, 0.2195, 0.3833], ["Ta", 0.7823, 0.736, 0.0162], ["Ta", 0.484, 0.1586, 0.4482], ["O", 0.6868, 0.474, 0.4437], ["Al", 0.1283, 0.3455, 0.8806], ["O", 0.4809, 0.1524, 0.0726], ["O", 0.3835, 0.5827, 0.4632], ["O", 0.3413, 0.3706, 0.6603], ["O", 0.8486, 0.8646, 0.1252], ["O", 0.0169, 0.8905, 0.34], ["O", 0.1183, 0.9248, 0.9794], ["Al", 0.8173, 0.8516, 0.5222], ["O", 0.1594, 0.082, 0.3892], ["O", 0.5675, 0.7456, 0.4156], ["Ta", 0.7909, 0.3851, 0.5416], ["Al", 0.6387, 0.176, 0.7108], ["Al", 0.8357, 0.0241, 0.1421], ["O", 0.1599, 0.2909, 0.2389], ["O", 0.3748, 0.288, 0.4372], ["O", 0.7981, 0.0705, 0.2835], ["Al", 0.5137, 0.8629, 0.0507], ["Al", 0.1155, 0.4191, 0.1672], ["O", 0.3579, 0.8993, 0.0303], ["Ta", 0.3122, 0.9464, 0.6519], ["O", 0.9517, 0.6667, 0.9684], ["O", 0.5575, 0.5761, 0.6029], ["Ta", 0.0146, 0.6245, 0.5437], ["O", 0.282, 0.2946, 0.8828], ["O", 0.1475, 0.302, 0.506], ["O", 0.3837, 0.7894, 0.5721], ["O", 0.4017, 0.9998, 0.49], ["O", 0.8448, 0.005, 0.5174], ["Ta", 0.552, 0.5819, 0.4274], ["O", 0.9094, 0.7441, 0.5869], ["O", 0.3347, 0.7151, 0.1593], ["O", 0.8614, 0.2744, 0.4326], ["O", 0.1111, 0.4132, 0.7457], ["O", 0.5136, 0.1854, 0.8328], ["Ta", 0.2214, 0.234, 0.3788], ["O", 0.4835, 0.557, 0.2764], ["Ta", 0.9256, 0.7535, 0.2643], ["Ta", 0.6175, 0.1841, 0.9826], ["O", 0.6786, 0.8351, 0.6066], ["O", 0.5687, 0.9492, 0.9292], ["O", 0.2432, 0.1209, 0.0804], ["O", 0.8436, 0.6431, 0.1639], ["O", 0.2167, 0.5132, 0.2397], ["O", 0.6994, 0.0361, 0.742], ["O", 0.7536, 0.5626, 0.972], ["O", 0.9767, 0.0851, 0.1214], ["O", 0.9286, 0.4831, 0.56], ["Ta", 0.491, 0.5928, 0.7492], ["O", 0.2495, 0.9281, 0.2274], ["Ta", 0.9277, 0.517, 0.0322], ["Al", 0.1907, 0.4065, 0.6159], ["Ta", 0.2076, 0.8018, 0.0645], ["O", 0.7135, 0.2466, 0.834], ["Ta", 0.0987, 0.0863, 0.0148], ["O", 0.6515, 0.3383, 0.0219], ["O", 0.1844, 0.9199, 0.5487], ["O", 0.4926, 0.9381, 0.6871], ["Ta", 0.3699, 0.2414, 0.758], ["O", 0.3746, 0.1254, 0.301], ["O", 0.2045, 0.6945, 0.9399], ["Ta", 0.3817, 0.0407, 0.1569], ["O", 0.0666, 0.2006, 0.9025], ["O", 0.0993, 0.4367, 0.009], ["O", 0.0834, 0.7524, 0.1655], ["O", 0.3251, 0.6177, 0.7243], ["O", 0.7725, 0.819, 0.8695], ["O", 0.7304, 0.232, 0.5953], ["Al", 0.2119, 0.7139, 0.787], ["O", 0.5493, 0.7311, 0.8064], ["O", 0.8866, 0.3955, 0.9207], ["Ta", 0.1708, 0.9132, 0.3763], ["O", 0.7514, 0.4367, 0.7049], ["O", 0.8094, 0.7958, 0.3733], ["O", 0.0007, 0.6499, 0.3811], ["O", 0.2642, 0.8605, 0.7797], ["O", 0.2375, 0.7395, 0.3957], ["O", 0.6237, 0.7531, 0.0579], ["O", 0.5533, 0.4711, 0.8412]]}, "structure_after_r2scan": {"lattice_angstrom": [[11.349, 0.213, -0.058], [0.213, 11.358, -0.017], [-0.058, -0.017, 11.177]], "sites_fractional": [["Al", 0.2792, 0.6642, 0.5519], ["O", 0.1781, 0.5379, 0.5274], ["O", 0.6144, 0.0075, 0.4559], ["O", 0.5107, 0.9451, 0.1819], ["Ta", 0.3259, 0.6174, 0.2873], ["Ta", 0.724, 0.4133, 0.882], ["Ta", 0.5366, 0.8756, 0.5206], ["Ta", 0.7689, 0.1282, 0.4374], ["O", 0.7256, 0.0913, 0.0501], ["O", 0.2854, 0.1012, 0.7011], ["O", 0.1393, 0.7073, 0.6481], ["Ta", 0.6402, 0.8987, 0.7909], ["O", 0.5024, 0.1824, 0.6138], ["O", 0.9803, 0.469, 0.1894], ["O", 0.6143, 0.2111, 0.3832], ["Ta", 0.7833, 0.7385, 0.0171], ["Ta", 0.4801, 0.1503, 0.4465], ["O", 0.6908, 0.4688, 0.4472], ["Al", 0.1238, 0.3436, 0.8753], ["O", 0.4712, 0.1565, 0.0716], ["O", 0.3886, 0.5781, 0.4629], ["O", 0.3339, 0.3632, 0.6573], ["O", 0.8473, 0.8684, 0.1255], ["O", 0.0178, 0.8948, 0.3408], ["O", 0.1178, 0.9263, 0.9731], ["Al", 0.8186, 0.854, 0.5263], ["O", 0.1587, 0.0795, 0.389], ["O", 0.5717, 0.7404, 0.4145], ["Ta", 0.7961, 0.3851, 0.5504], ["Al", 0.635, 0.1807, 0.7134], ["Al", 0.8337, 0.0272, 0.1435], ["O", 0.1597, 0.2879, 0.234], ["O", 0.368, 0.2805, 0.4376], ["O", 0.8036, 0.0724, 0.2886], ["Al", 0.5137, 0.8656, 0.0463], ["Al", 0.1237, 0.4195, 0.1639], ["O", 0.357, 0.8991, 0.0265], ["Ta", 0.3143, 0.9397, 0.6514], ["O", 0.9508, 0.6629, 0.9651], ["O", 0.5651, 0.5805, 0.6056], ["Ta", 0.017, 0.624, 0.5451], ["O", 0.2751, 0.2876, 0.8796], ["O", 0.1409, 0.303, 0.5017], ["O", 0.3882, 0.7849, 0.5733], ["O", 0.4015, 0.993, 0.486], ["O", 0.8406, 0.0062, 0.5262], ["Ta", 0.5558, 0.5787, 0.4288], ["O", 0.9133, 0.7461, 0.5904], ["O", 0.3348, 0.7137, 0.1572], ["O", 0.8634, 0.2681, 0.4433], ["O", 0.1058, 0.4152, 0.7409], ["O", 0.5114, 0.1928, 0.8333], ["Ta", 0.2173, 0.2297, 0.377], ["O", 0.4889, 0.5549, 0.2746], ["Ta", 0.9294, 0.7606, 0.2653], ["Ta", 0.6096, 0.1911, 0.988], ["O", 0.6822, 0.8348, 0.6088], ["O", 0.5649, 0.9539, 0.9276], ["O", 0.2333, 0.1185, 0.0755], ["O", 0.85, 0.6491, 0.1654], ["O", 0.2293, 0.5069, 0.2321], ["O", 0.6953, 0.0393, 0.7424], ["O", 0.7553, 0.565, 0.9777], ["O", 0.9692, 0.0873, 0.1116], ["O", 0.9288, 0.4873, 0.5572], ["Ta", 0.4968, 0.6029, 0.7515], ["O", 0.2494, 0.9278, 0.2238], ["Ta", 0.9292, 0.5187, 0.0367], ["Al", 0.1865, 0.405, 0.6114], ["Ta", 0.2077, 0.8045, 0.0634], ["O", 0.7086, 0.2483, 0.8406], ["Ta", 0.0912, 0.0871, 0.006], ["O", 0.6449, 0.3422, 0.0301], ["O", 0.1875, 0.9164, 0.5469], ["O", 0.4937, 0.9361, 0.6845], ["Ta", 0.3643, 0.2349, 0.7545], ["O", 0.3692, 0.1212, 0.2992], ["O", 0.2048, 0.6947, 0.94], ["Ta", 0.3766, 0.0415, 0.1513], ["O", 0.0616, 0.2018, 0.8921], ["O", 0.099, 0.4348, 0.0055], ["O", 0.0844, 0.7599, 0.1638], ["O", 0.3307, 0.6163, 0.7261], ["O", 0.7747, 0.822, 0.8702], ["O", 0.7213, 0.2387, 0.5979], ["Al", 0.2155, 0.7133, 0.7865], ["O", 0.5521, 0.7393, 0.8089], ["O", 0.883, 0.3888, 0.937], ["Ta", 0.1722, 0.9116, 0.3736], ["O", 0.7599, 0.4352, 0.7151], ["O", 0.8137, 0.8037, 0.3749], ["O", 0.0049, 0.6544, 0.3819], ["O", 0.2687, 0.8562, 0.78], ["O", 0.2415, 0.7366, 0.3934], ["O", 0.6254, 0.7562, 0.0569], ["O", 0.5588, 0.4818, 0.8455]]}, "run_times": ["r²SCAN and HSE06 on the channel's crystal in our DFT code (8 atoms): 26 s on 16 vCPUs (Intel Xeon).", "melt, quench and vibrations of the glass with PET-MAD, 6 runs (96 atoms): 1,826 to 2,094 s each on 4 vCPUs (AMD EPYC).", "r²SCAN relaxation of the glass in our DFT code, 6 runs (96 atoms): 164 to 780 s each on 16 vCPUs (AMD EPYC).", "levels of the glass in our DFT code, once with HSE06 and twice with dielectric-dependent PBE0, 6 runs (96 atoms): 174 to 640 s each on 16 vCPUs (AMD EPYC, Intel Xeon).", "melt and quench of the insulator on the channel with PET-MAD, 10 runs (219 atoms): 446 to 1,293 s each on 16 vCPUs (AMD EPYC, Intel Xeon).", "r²SCAN relaxation of the stack in our DFT code, 10 runs (219 atoms): 100 to 221 s each on 16 vCPUs (AMD EPYC, Intel Xeon)."]}